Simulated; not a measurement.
{"formula": "BiSI", "space_group": "Pnma", "property": "relaxed structure and ground state", "method": {"name": "RPBE", "program": "dft", "in_general": "The crystal is relaxed with density functional theory in a plane-wave PAW code, using RPBE, a GGA functional, with spin. DFT starts from a learned potential's guess (PET-MAD or PET-OMat) where that lies near the starting structure, and from the starting structure too where the guess goes far. A few collinear magnetic orders are tried wherever a moment survives, and the relaxation keeps the starting symmetry unless such an order lowers it. All this is at 0 K, for perfectly ordered crystals, without zero-point energy, spin–orbit coupling, a Hubbard U or long-range dispersion forces.", "caveats": ["Spin–orbit coupling, which is left out, may narrow this gap. In our tests on 266 insulators with bismuth, pooled over methods from PBE and r²SCAN to hybrids and G₀W₀, it took 0.45 eV off the gap in the median, and up to 1.7."]}, "caution": "Some of these results are doubtful; see the notes after them.", "values": {"volume_Å3_per_atom": 49.88, "density_g_per_cm3": 4.08, "formation_energy_eV_per_atom": -0.406, "band_gap_eV": 2.16, "least_direct_gap_eV": 2.23, "magnetic_order": "none"}, "structure": {"cell": {"a": 11.312, "b": 4.337, "c": 12.203}, "sites": [["Bi", "4c", 0.0632, 0.25, 0.1201], ["S", "4c", 0.3646, 0.25, 0.4829], ["I", "4c", 0.5278, 0.25, 0.7925]], "relaxed_in": "RPBE", "starting_structure": "a measured one from the Crystallography Open Database", "before_relaxation": {"space_group": "Pnma", "cell": {"a": 8.46, "b": 4.14, "c": 10.15}, "sites": [["Bi", "4c", 0.13, 0.25, 0.127], ["S", "4c", 0.325, 0.25, 0.46], ["I", "4c", 0.48, 0.25, 0.82]]}}, "measured": ["Measured at an unlisted temperature: a = 8.460 Å, b = 4.140 Å and c = 10.150 Å (Dönges, Zeitschrift für anorganische und allgemeine Chemie 263, 112, 1950; COD 1535800). The relaxed volume is 68.4% larger. In the measured cell, the relaxed fractional coordinates put every atom within 0.57 Å of its measured place."], "notes_on_the_results": {"notes": ["Relaxed BiSI: space group Pnma, 12 atoms in the primitive cell, 49.88 Å³ per atom, 4.08 g/cm³", "Neighbours: Bi has 3 S (1 at 2.57 and 2 at 2.86 Å) and 2 I at 3.19 Å [BiS₃I₂ square pyramid]. S has 3 Bi (1 at 2.57 and 2 at 2.86 Å). I has 2 Bi at 3.19 Å (86° apart). The shortest Bi–Bi distance is 3.92 Å.", "The strongest bonds, judged by their lengths, form chains, and the shortest contact between those is S–I at 4.69 Å.", "DFT ends in this structure both from the starting structure and from a learned potential's guess.", "Formation energy: −0.406 eV per atom, from rhombohedral Bi (space group R-3m), orthorhombic S₈ (space group Fddd) and solid I₂ (space group Cmce).", "Magnetism: no moments survive from a start with parallel spins.", "Band gap (RPBE): 2.16 eV, indirect, from a point near k = (0.44, 0.16, 0) to the zone-boundary point k = (0.5, 0, 0.5). The least direct gap is 2.23 eV, at the zone-boundary point k = (0.5, 0, 0.5). Spin–orbit coupling, which is left out, may narrow this gap. In our tests on 266 insulators with bismuth, pooled over methods from PBE and r²SCAN to hybrids and G₀W₀, it took 0.45 eV off the gap in the median, and up to 1.7. Here k is in the reciprocal axes of the conventional cell."], "on_the_method": {"caveats": ["Its layers, chains or molecules are all but unbound in this functional, so its volume probably depends on where the relaxation stopped."]}}, "run_times": {"this_calculation": ["RPBE single point, 2 runs (12 atoms, 36 k-points, spin-polarised): 20 s each on 4 vCPUs (Intel Xeon).", "RPBE relaxation, 4 runs (12 atoms): from 12 s (12 k-points, 2 steps) to 35 s (36 k-points, 14 steps) on 4 vCPUs, summing to 93 s.", "RPBE relaxation (12 atoms, 84 k-points, 2 steps): 11 s on 16 vCPUs (AMD EPYC).", "RPBE single point with band energies (12 atoms, 20 k-points, bands at 56 k-points): 7 s on 16 vCPUs (AMD EPYC).", "RPBE single point with band energies, 3 runs (12 atoms, 20 k-points): from 15 s (bands at 13 k-points) to 41 s (bands at 36 k-points) on 4 vCPUs (Intel Xeon), summing to 73 s.", "Together these used 19 vCPU-minutes."]}}